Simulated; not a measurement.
{"formula": "C12H10CuN2O8", "space_group": "P-1", "property": "Bader charges", "method": {"name": "r²SCAN+rVV10, with Bader's analysis of the density", "program": "our DFT code", "known_error": "In our tests on over 100 crystals, our DFT code's and VASP's mean charges of an element differed by 0.01 e in the median, and by about 0.3 e at most, in perchlorates, where our DFT code's match a calculation with all the electrons."}, "notes": ["Sites are numbered by element in the order of the structure's list, and are given only where an element's atoms differ by 0.05 e or more.", "A Bader charge is not an oxidation state: in a salt it's usually smaller, and in an alloy it also counts how the atoms share the space.", "Our own script averages the atoms' charges, and gives any maximum of the density on a bond between two like atoms of a non-metal or metalloid to those atoms.", "The remaining notes are on the crystal's structure and ground state.", "r²SCAN binds monovalent Cu in oxides too weakly against divalent Cu and the metal, by about 0.1 eV for each Cu atom in our test against measurement. So it makes Cu₂O unstable against CuO and Cu, though the real one is stable.", "Without a U, the gap in r²SCAN+rVV10 of a compound with moments on an open d shell can be several times too narrow.", "r²SCAN+rVV10 can choose the wrong magnetic order, or give one to a crystal that really has none."], "values": {"mean_charges_e": {"N": -1.33, "H": 0.43, "Cu": 1.22, "C": 0.58, "O": -1.23}, "charges_of_unlike_sites_e": {"H1": 0.64, "H2": 0.13, "H3": 0.65, "H4": 0.12, "H5": 0.65, "H6": 0.64, "H7": 0.12, "H8": 0.66, "H9": 0.63, "H10": 0.09, "C1": 1.71, "C2": 0.57, "C3": 1.66, "C4": 0.0, "C5": 0.5, "C6": 0.69, "C7": 0.01, "C8": 0.55, "C9": -0.01, "C10": 0.01, "C11": 0.55, "C12": 0.75, "O1": -1.25, "O2": -1.22, "O3": -1.2, "O4": -1.24, "O5": -1.23, "O6": -1.2, "O7": -1.25, "O8": -1.27}, "mean_basin_volumes_Å3": {"N": 12.3, "H": 3.3, "Cu": 10.4, "C": 8.3, "O": 15.8}}, "structure": {"cell": {"a": 4.683, "b": 9.13, "c": 14.312, "alpha": 88.68, "beta": 82.49, "gamma": 75.4}, "sites": [["N", "2i", 0.1678, 0.1387, 0.3358], ["N", "2i", 0.3335, 0.6521, 0.779], ["H", "2i", 0.1009, 0.2678, 0.4084], ["H", "2i", 0.1148, 0.7981, 0.2688], ["H", "2i", 0.1972, 0.0581, 0.9617], ["H", "2i", 0.2761, 0.3324, 0.6809], ["H", "2i", 0.2972, 0.6593, 0.067], ["H", "2i", 0.3716, 0.1665, -0.0002], ["H", "2i", 0.3393, 0.5994, 0.4408], ["H", "2i", 0.4383, 0.1139, 0.5393], ["H", "2i", 0.4101, 0.3802, 0.011], ["H", "2i", 0.4704, 0.1705, 0.8486], ["Cu", "2i", 0.1205, 0.7613, 0.893], ["C", "2i", 0.0211, 0.4936, 0.8428], ["C", "2i", 0.071, 0.014, 0.3359], ["C", "2i", 0.1738, 0.9932, 0.5897], ["C", "2i", 0.1956, 0.8991, 0.2692], ["C", "2i", 0.2462, 0.525, 0.7671], ["C", "2i", 0.3415, 0.3988, 0.3667], ["C", "2i", 0.3565, 0.4321, 0.6885], ["C", "2i", 0.3848, 0.1632, 0.2714], ["C", "2i", 0.423, 0.9178, 0.2029], ["C", "2i", 0.435, 0.5303, 0.3784], ["C", "2i", 0.4669, 0.3052, 0.2846], ["C", "2i", 0.4755, 0.9489, 0.8005], ["O", "2i", 0.0743, 0.6209, 0.1606], ["O", "2i", 0.064, 0.407, 0.0902], ["O", "2i", 0.1435, 0.3648, 0.432], ["O", "2i", 0.2099, 0.1168, 0.0174], ["O", "2i", 0.2629, 0.1181, 0.5902], ["O", "2i", 0.2648, 0.9362, 0.8663], ["O", "2i", 0.2838, 0.8878, 0.5328], ["O", "2i", 0.4084, 0.6965, 0.0114]], "relaxed_in": "r²SCAN+rVV10", "starting_structure": "a measured one from the Crystallography Open Database"}, "ground_state": {"method": "r²SCAN+rVV10", "program": "our DFT code", "energy_above_hull_meV_per_atom": 168, "magnetic_order": "antiferromagnetic"}, "notes_on_the_results": {"notes": ["The remaining notes are on the crystal's structure and ground state.", "Its volume ends 6% smaller than in the measured structure from which it began. The calculation leaves out thermal and zero-point expansion."]}, "run_times": {"this_property": ["Our DFT code, r²SCAN+rVV10 single point with Bader charges (66 atoms, 80 k-points, spin-polarised): 5.1 min on 16 vCPUs (Intel Xeon)."]}}